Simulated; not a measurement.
{"title": "On LiF(100), SiHCl₃ hands one Cl to one Li atom, and leaves with one of the surface's halogen atoms", "sort": "barrier of a ligand exchange", "process": "A model of a step in thermal atomic layer etching. Materials and reagents are varied systematically, so this pair needn't be a known or workable etch.", "equation": "F* + SiHCl₃ → Cl* + SiHFCl₂", "notation": "A star marks what is bound to the surface. Each gas is the one written molecule, though some would condense or form dimers, as those of Al and Ga do strongly.", "surface": "LiF(100). The reacting atom is one of the top Li atoms, chosen for its low coordination. It starts with 5 F as neighbours, of which no F is terminal. Only paths that hand the ligand to that atom were searched.", "series": [{"series": "On fluorides and fluorinated surfaces, SiHCl₃ hands one Cl to a metal atom, and leaves with one of the surface's halogen atoms", "what_changes": "the surface", "here": "LiF(100)"}, {"series": "On LiF(100), a reagent hands one Cl to one Li atom, and leaves with one of the surface's halogen atoms", "what_changes": "the reagent", "here": "SiHCl₃"}, {"series": "On LiF(100), a compound of Si hands one Cl to one Li atom, and leaves with one of the surface's halogen atoms", "what_changes": "the ligands that stay", "here": "SiHCl₃"}], "method": {"slab": "The slab was cut from the crystal, at r²SCAN+rVV10's lattice, as a stoichiometric and nonpolar one whose ending the learned potential PET-MAD chose. Both its sides were relaxed in r²SCAN+rVV10 before its lowest atoms were held. For this record DFT relaxed all but the 60 held atoms of the slab's 150 (Li₇₅F₇₅), in a periodic cell of 11.58 by 11.58 Å at 118° (1.18 nm²) that is 25 Å high.", "dft": "Plane-wave PAW DFT, with a cutoff of 570 eV (around which the plane waves fade out), the Γ point alone, Gaussian smearing of 0.02 eV and a dipole correction. Each gas is one molecule in a box, at the same cutoff. Structures were converged on r²SCAN+rVV10's own forces, to 0.03 eV/Å unless a doubt says otherwise, by our optimiser, in which a learned potential only chooses the next point. Each energy is then a single point with a search for lower electronic states, magnetic ones included. The values in HSE06-D3(BJ), rev-vdW-DF2, RPBE and ωB97M-V are such single points on r²SCAN+rVV10's structures, and not those methods' own minima or saddles. RPBE has no dispersion term, so can put a state that dispersion binds, as it does a large adsorbed molecule, far too high.", "search": "Paths were searched with the potential PET-MAD (PET-MAD-S 1.6, learned from r²SCAN without spin), with D3(BJ) added. From 48 choices of reacting atoms it relaxed 203 poses with the bonds half made, tried to climb from 37 of them to saddles, and drove the bonds from 20 other starts, and found 26 paths, repeats included. The choices were of these sorts: Si goes to a bridging F of the same Li atom; Si goes to a bridging F that isn't bonded to that Li atom. 2 of the lowest paths were then tried in the DFT run that was kept. The record gives one that runs downhill from the gas if there is one, and otherwise the lowest, preferring those without side reactions. Each saddle has a negative curvature in DFT, and was followed down on both sides. A lower path, or another reaction altogether, may exist. Any barrier between the gas and the path's start wasn't searched for in DFT. Where a path's products lie above its saddle, it was ranked mostly by their energy in the potential. The potential also searched for deeper bound states, from about 30 starts in which the ligand had already passed. By the potential, none was deep enough for its rise to the products to exceed the path's largest.", "zero_point_terms": "They are harmonic, from the vibrations of 15 atoms at and around the reacting bonds, with all the others held.", "warnings": "The optimiser's points go through the program's interface for dynamics, which can warn of a trajectory's energy whenever the search jumps to an unrelated structure. A real change of electronic state at a given structure shows against its single point, and is then listed as a doubt."}, "known_errors": ["This sort missed our check against the temperatures at which chlorosilanes begin to exchange Cl for F on fluoride powders, which tests only an order. Over 14 cases, the path's highest point over the free reagent in r²SCAN+rVV10 put 16 of 22 like pairs (73%) in the measured order, where the mark was 75% and chance gives 50%. No other reagent or sort of surface was tested. Si(CH₃)₄, which doesn't react, lay above SiCl₄ on 5 of the 5 fluorides that have both values, where the mark was 5 of 6. No single step's measured barrier was found.", "A search with twice the effort and another seed led DFT to a highest saddle or a product over 0.1 eV lower in 8 of 28 repeated cases (by up to 1.19 eV), and to another sort of outcome in 3. On bare oxides alone, it found a lower one in 4 of 7. A finer k-mesh changed 14 cases' energies by 0.003 eV on average (0.4% of their mean size), and by at most 0.01.", "Molecules and crystals passed our check of the changes between like cases, against measured or tabulated enthalpies, which include the vibrations that these energies lack. r²SCAN+rVV10's mean errors, with their shares of the enthalpies' mean size, were 0.17 eV (5%) for 19 sublimations of halides, 0.10 eV (9%) for 13 gaseous dimers and adducts, 0.31 eV (33%) for 9 gas reactions that each exchange two to four F for Cl (half of it from InF₃ alone) and 0.33 eV (35%) for 4 reactions that form gaseous acetylacetonates. In the first two groups its values mostly lie above the enthalpies. On r²SCAN+rVV10's structures the four shares were 4, 8, 50 and 52% in HSE06-D3(BJ); 11, 10, 39 and 46% in rev-vdW-DF2; 43, 42, 41 and 53% in RPBE; 4, 5, 35 and 24% in ωB97M-V.", "Energies are electronic ones, extrapolated to no smearing, with no zero-point, thermal or entropy terms and no spin–orbit coupling. They hold for this slab and coverage, and the slab's size wasn't varied for this case."], "doubts": ["Some of these results are doubtful; see the notes after them."], "reacting_bonds": {"site_and_mechanism": "Si goes to a bridging F of the same Li atom", "bonds_to_form": ["Cl155–Li52", "Si151–F124"], "bonds_to_break": ["Si151–Cl155"], "bonds_free_to_break_or_stay": ["F124–Li52"]}, "outcome": "Two saddles were found on the path.", "values": [{"quantity": "barrier", "definition": "The energy of saddle 2 less that of the path's start. It's the path's largest rise from a minimum to a later saddle.", "eV": {"r²SCAN+rVV10": 0.82, "HSE06-D3(BJ)": 0.76, "rev-vdW-DF2": 0.82, "RPBE": 0.86, "ωB97M-V": 0.82}, "agreement": "The slab's 4 methods with dispersion span 0.06 eV, or 7% of r²SCAN+rVV10's value.", "zero_point_term_to_add_eV": {"r²SCAN+rVV10": 0.02}}, {"quantity": "saddle's energy from the gas", "definition": "The energy of saddle 2 less that of the reactants apart. It's negative where the saddle lies below the gas's level.", "eV": {"r²SCAN+rVV10": 0.43, "HSE06-D3(BJ)": 0.16, "rev-vdW-DF2": 0.54, "RPBE": 1.1, "ωB97M-V": 0.45}, "agreement": "The slab's 4 methods with dispersion agree on the sign, and span 0.38 eV, or 88% of r²SCAN+rVV10's value. RPBE, without dispersion, has the same sign as r²SCAN+rVV10.", "zero_point_term_to_add_eV": {"r²SCAN+rVV10": 0.03}}, {"quantity": "reverse barrier", "definition": "The energy of saddle 2 less that of the path's end. It's the largest such rise on the way back from the path's end.", "eV": {"r²SCAN+rVV10": 1.09, "HSE06-D3(BJ)": 1.06, "rev-vdW-DF2": 0.97, "RPBE": 0.91, "ωB97M-V": 1.11}, "agreement": "The slab's 4 methods with dispersion span 0.14 eV, or 13% of r²SCAN+rVV10's value.", "zero_point_term_to_add_eV": {"r²SCAN+rVV10": 0.0}}, {"quantity": "largest rise", "definition": "Each method's own largest rise from one state to a later one, between the reactants and the products, among the states that it calculated. In r²SCAN+rVV10 it's from the path's start to saddle 2.", "eV": {"r²SCAN+rVV10": 0.82, "HSE06-D3(BJ)": 0.76, "rev-vdW-DF2": 0.82, "RPBE": 1.1, "ωB97M-V": 0.82}, "agreement": "The slab's 4 methods with dispersion span 0.06 eV, or 7% of r²SCAN+rVV10's value.", "zero_point_term_to_add_eV": {"r²SCAN+rVV10": 0.02}}, {"quantity": "adsorption energy", "definition": "The energy of the path's start less that of the reactants apart. It's negative where the gas binds, before it reacts. Only places near the reacting sites were searched.", "eV": {"r²SCAN+rVV10": -0.38, "HSE06-D3(BJ)": -0.6, "rev-vdW-DF2": -0.28, "RPBE": 0.24, "ωB97M-V": -0.38}, "agreement": "The slab's 4 methods with dispersion agree on the sign, and span 0.32 eV, or 84% of r²SCAN+rVV10's value. RPBE, without dispersion, has the opposite sign to r²SCAN+rVV10.", "zero_point_term_to_add_eV": {"r²SCAN+rVV10": 0.01}}, {"quantity": "reaction energy", "definition": "The energy of the products apart less that of the reactants apart. It's negative where the step releases energy. The surface after was relaxed from this path's end, and may not be in its lowest form.", "eV": {"r²SCAN+rVV10": -0.22, "HSE06-D3(BJ)": -0.32, "rev-vdW-DF2": -0.1, "RPBE": 0.02, "ωB97M-V": -0.24}, "agreement": "The slab's 4 methods with dispersion agree on the sign, and span 0.22 eV, or 100% of r²SCAN+rVV10's value.", "zero_point_term_to_add_eV": {"r²SCAN+rVV10": 0.01}}, {"quantity": "reaction energy before anything leaves", "definition": "The energy of the path's end less that of the reactants apart.", "eV": {"r²SCAN+rVV10": -0.66, "HSE06-D3(BJ)": -0.9, "rev-vdW-DF2": -0.43, "RPBE": 0.19, "ωB97M-V": -0.66}, "agreement": "The slab's 4 methods with dispersion agree on the sign, and span 0.47 eV, or 71% of r²SCAN+rVV10's value. RPBE, without dispersion, has the opposite sign to r²SCAN+rVV10.", "zero_point_term_to_add_eV": {"r²SCAN+rVV10": 0.03}}, {"quantity": "desorption energy of what leaves", "definition": "The energy of the products apart less that of the path's end. It includes the surface's relaxation afterwards, and no barrier to it was searched for.", "eV": {"r²SCAN+rVV10": 0.44, "HSE06-D3(BJ)": 0.58, "rev-vdW-DF2": 0.33, "RPBE": -0.17, "ωB97M-V": 0.42}, "agreement": "The slab's 4 methods with dispersion agree on the sign, and span 0.25 eV, or 57% of r²SCAN+rVV10's value. RPBE, without dispersion, has the opposite sign to r²SCAN+rVV10.", "zero_point_term_to_add_eV": {"r²SCAN+rVV10": -0.02}}], "rate_constants": {"about": "log₁₀ of rates in s⁻¹ over one saddle at one site, by harmonic transition-state theory. Each takes its method's energies, and r²SCAN+rVV10's quantum vibrations of the atoms that the zero-point terms cover, with those under 50 cm⁻¹ raised to that. The spread is that of the methods with dispersion. It isn't the whole error, since tunnelling, other paths, anharmonic motion and the other atoms' entropy are left out. None is given where a barrier is too low for the theory, or from a molecule that the method binds by under 3kT. They haven't been checked against measurements, and aren't rates of growth or etching.", "tables": [{"of": "From the gas over saddle 2. It's for a free site and an ideal gas at 1 Torr, and holds while adsorbed molecules mostly desorb again. None is given where they would mostly fill the site.", "rates": [{"celsius": 150, "log10_per_second": {"r²SCAN+rVV10": -5.2, "HSE06-D3(BJ)": -2.0, "rev-vdW-DF2": -6.5, "RPBE": -13.2, "ωB97M-V": -5.4}, "spread_in_decades": 4.5}, {"celsius": 250, "log10_per_second": {"r²SCAN+rVV10": -4.0, "HSE06-D3(BJ)": -1.4, "rev-vdW-DF2": -5.1, "RPBE": -10.5, "ωB97M-V": -4.2}, "spread_in_decades": 3.7}, {"celsius": 350, "log10_per_second": {"r²SCAN+rVV10": -3.2, "HSE06-D3(BJ)": -1.0, "rev-vdW-DF2": -4.1, "RPBE": -8.6, "ωB97M-V": -3.3}, "spread_in_decades": 3.1}]}, {"of": "From the path's start over saddle 2. The molecule can desorb instead, so this doesn't rank gases by how readily they react.", "rates": [{"celsius": 150, "log10_per_second": {"r²SCAN+rVV10": 2.1, "HSE06-D3(BJ)": 2.8, "rev-vdW-DF2": 2.0, "RPBE": null, "ωB97M-V": 2.0}, "spread_in_decades": 0.8}, {"celsius": 250, "log10_per_second": {"r²SCAN+rVV10": 4.0, "HSE06-D3(BJ)": 4.5, "rev-vdW-DF2": 3.9, "RPBE": null, "ωB97M-V": 3.9}, "spread_in_decades": 0.6}, {"celsius": 350, "log10_per_second": {"r²SCAN+rVV10": 5.2, "HSE06-D3(BJ)": 5.7, "rev-vdW-DF2": 5.2, "RPBE": null, "ωB97M-V": 5.2}, "spread_in_decades": 0.5}]}, {"of": "Backwards from the path's end over saddle 2. The molecule can desorb instead, so this doesn't rank gases by how readily they react.", "rates": [{"celsius": 150, "log10_per_second": {"r²SCAN+rVV10": -1.0, "HSE06-D3(BJ)": -0.7, "rev-vdW-DF2": 0.4, "RPBE": null, "ωB97M-V": -1.3}, "spread_in_decades": 1.7}, {"celsius": 250, "log10_per_second": {"r²SCAN+rVV10": 1.5, "HSE06-D3(BJ)": 1.7, "rev-vdW-DF2": 2.6, "RPBE": null, "ωB97M-V": 1.2}, "spread_in_decades": 1.4}, {"celsius": 350, "log10_per_second": {"r²SCAN+rVV10": 3.1, "HSE06-D3(BJ)": 3.3, "rev-vdW-DF2": 4.1, "RPBE": null, "ωB97M-V": 2.9}, "spread_in_decades": 1.2}]}]}, "notes": ["The first search's path had its top at +0.43 eV from the reactants apart in r²SCAN+rVV10, and a saddle at which none of the step's bonds was clearly changing. So the search was repeated from another seed. That gave a path whose saddles and end reach +0.43 eV, and whose reaction energy is -0.22 eV. It may have had no saddle, or a higher start. It was less sound or not clearly better, so this record gives the first. The first's reaction energy is -0.22 eV."], "states": {"about": "All of these are r²SCAN+rVV10's, unless a key names another method. An atom's number is its place in the cell, and a bonded neighbour is any atom within about 1.3 times the sum of the covalent radii, which at a saddle can be a mere contact. Energies count from the surface before the step, with any arriving gas far away. An imaginary wavenumber is from DFT's curvature along a direction that the optimiser's model gave, so its size is a lower limit. Stiff vibrations are the harmonic ones above 1300 cm⁻¹, of the atoms around the reacting bonds alone. A slab's gap and edges are those of the whole thin slab at its k-points, surface states and underside included, so they aren't the material's own. Where a molecule has no bound empty level, its LUMO is a state of its box. The dipole is the whole cell's, and is positive where its positive end is on top. A bond is called parted once it's over a fifth longer than at first, so its atoms can still be bonded neighbours.", "in_order": [{"state": "the surface before the step", "is": "a minimum", "lengths_Å": {"F124–Li52": 1.99}, "bonded_neighbours_Å": {"Li52": "F110 1.95, F129 1.99, F124 1.99, F122 1.99, F123 1.99", "F124": "Li46 1.98, Li53 1.99, Li52 1.99, Li74 1.99, Li51 2.00"}, "bader_charges_e": {"Li52": 0.92, "F124": -0.91}, "gap_eV": {"r²SCAN+rVV10": 7.77, "HSE06-D3(BJ)": 8.75}, "band_edges_from_the_vacuum_eV": {"r²SCAN+rVV10": {"highest_filled": -8.18, "lowest_empty": -0.41}, "HSE06-D3(BJ)": {"highest_filled": -9.27, "lowest_empty": -0.53}}, "dipole_e_Å": -0.02}, {"state": "the arriving gas", "is": "a molecule of SiHCl₃", "lengths_Å": {"Si151–Cl155": 2.03}, "stiff_vibrations_per_cm": [2304], "bonded_neighbours_Å": {"Si151": "H152 1.47, Cl155 2.03, Cl153 2.03, Cl154 2.03", "Cl155": "Si151 2.03"}, "bader_charges_e": {"Si151": 2.97, "Cl155": -0.77}, "homo_lumo_gap_eV": {"r²SCAN+rVV10": 7.45, "HSE06-D3(BJ)": 8.21}}, {"state": "the path's start", "is": "a minimum", "energy_eV": -0.38, "lengths_Å": {"Cl155–Li52": 2.9, "Si151–F124": 3.19, "Si151–Cl155": 2.03, "F124–Li52": 2.0}, "stiff_vibrations_per_cm": [2317], "bonded_neighbours_Å": {"Li52": "F110 1.97, F129 1.98, F122 1.99, F124 2.00, F123 2.00, Cl155 2.90", "F124": "Li53 1.99, Li46 1.99, Li52 2.00, Li74 2.01, Li51 2.01", "Si151": "H152 1.46, Cl154 2.03, Cl155 2.03, Cl153 2.03", "Cl155": "Si151 2.03, Li52 2.90"}, "bader_charges_e": {"Li52": 0.91, "F124": -0.91, "Si151": 2.97, "Cl155": -0.77, "sum over the atoms from the gas": 0.0}, "gap_eV": {"r²SCAN+rVV10": 7.22, "HSE06-D3(BJ)": 8.1}, "dipole_e_Å": -0.1, "other_bonds_since_the_reactants": "Li46–Cl153 formed"}, {"state": "saddle 1", "is": "a saddle", "energy_eV": 0.34, "lengths_Å": {"Cl155–Li52": 2.42, "Si151–F124": 1.75, "Si151–Cl155": 2.19, "F124–Li52": 2.3}, "angles_deg": {"Si151–Cl155–Li52": 93, "F124–Li52–Cl155": 69, "Cl155–Si151–F124": 85, "Li52–F124–Si151": 110}, "imaginary_wavenumber_per_cm": 50, "stiff_vibrations_per_cm": [2256], "bonded_neighbours_Å": {"Li52": "F129 1.87, F122 2.00, F123 2.01, F110 2.10, F124 2.30, Cl155 2.42", "F124": "Si151 1.75, Li74 2.26, Li52 2.30, Li46 2.34, Li53 2.44", "Si151": "H152 1.47, F124 1.75, Cl154 2.09, Cl155 2.19, Cl153 2.19", "Cl155": "Si151 2.19, Li52 2.42"}, "bader_charges_e": {"Li52": 0.91, "F124": -0.92, "Si151": 3.0, "Cl155": -0.78}, "gap_eV": {"r²SCAN+rVV10": 5.33, "HSE06-D3(BJ)": 6.12}, "dipole_e_Å": -0.91, "other_bonds_since_the_reactants": "Li46–Cl153 formed, and Li51–F124 and Li53–F124 parted"}, {"state": "intermediate 1", "is": "a minimum", "energy_eV": 0.06, "lengths_Å": {"Cl155–Li52": 2.44, "Si151–F124": 1.69, "Si151–Cl155": 2.22, "F124–Li52": 2.35}, "other_bonds_since_the_reactants": "Li46–Cl153 and Li74–Cl154 formed, and Li51–F124 and Li74–F124 parted"}, {"state": "saddle 2", "is": "a saddle", "energy_eV": 0.43, "lengths_Å": {"Cl155–Li52": 2.4, "Si151–F124": 1.63, "Si151–Cl155": 2.39, "F124–Li52": 3.81}, "angles_deg": {"Si151–Cl155–Li52": 123, "F124–Li52–Cl155": 44, "Cl155–Si151–F124": 82, "Li52–F124–Si151": 92}, "imaginary_wavenumber_per_cm": 38, "stiff_vibrations_per_cm": [2311], "bonded_neighbours_Å": {"Li52": "F129 1.85, F122 2.01, F123 2.01, F110 2.25, Cl155 2.40", "F124": "Si151 1.63, Li46 1.88", "Si151": "H152 1.46, F124 1.63, Cl154 2.08, Cl153 2.14, Cl155 2.39", "Cl155": "Si151 2.39, Li52 2.40"}, "bader_charges_e": {"Li52": 0.91, "F124": -0.91, "Si151": 3.02, "Cl155": -0.8}, "gap_eV": {"r²SCAN+rVV10": 5.68, "HSE06-D3(BJ)": 6.19}, "dipole_e_Å": -0.88, "other_bonds_since_the_reactants": "Li74–Cl154 formed, and Li51–F124, Li53–F124 and Li74–F124 parted"}, {"state": "the path's end", "is": "a minimum", "energy_eV": -0.66, "lengths_Å": {"Cl155–Li52": 2.37, "Si151–F124": 1.59, "Si151–Cl155": 4.16, "F124–Li52": 5.87}, "stiff_vibrations_per_cm": [2339], "bonded_neighbours_Å": {"Li52": "F129 1.87, F110 1.99, F123 2.03, F122 2.04, Cl155 2.37", "F124": "Si151 1.59, Li65 2.15", "Si151": "H152 1.46, F124 1.59, Cl153 2.02, Cl154 2.03", "Cl155": "Li52 2.37, Li53 2.38, Li46 2.38, Li74 2.39"}, "bader_charges_e": {"Li52": 0.91, "F124": -0.88, "Si151": 3.06, "Cl155": -0.88}, "gap_eV": {"r²SCAN+rVV10": 6.65, "HSE06-D3(BJ)": 7.22}, "dipole_e_Å": -0.23, "other_bonds_since_the_reactants": "Li46–Cl155, Li53–Cl155, Li65–F124, Li71–Cl154 and Li74–Cl155 formed, and Li46–F124, Li51–F124, Li53–F124 and Li74–F124 parted"}, {"state": "the surface after the step", "is": "a minimum", "lengths_Å": {"Cl155–Li52": 2.36}, "bonded_neighbours_Å": {"Li52": "F129 1.87, F110 2.00, F123 2.04, F122 2.04, Cl155 2.36", "Cl155": "Li46 2.36, Li52 2.36, Li74 2.37, Li53 2.37"}, "bader_charges_e": {"Li52": 0.91, "Cl155": -0.88}, "gap_eV": {"r²SCAN+rVV10": 6.6, "HSE06-D3(BJ)": 7.15}, "band_edges_from_the_vacuum_eV": {"r²SCAN+rVV10": {"highest_filled": -7.45, "lowest_empty": -0.85}, "HSE06-D3(BJ)": {"highest_filled": -8.11, "lowest_empty": -0.96}}, "dipole_e_Å": -0.3, "other_bonds_since_the_reactants": "Li46–Cl155, Li53–Cl155 and Li74–Cl155 formed"}, {"state": "the leaving gas", "is": "a molecule of SiHCl₂F", "lengths_Å": {"Si151–F124": 1.58}, "stiff_vibrations_per_cm": [2317], "bonded_neighbours_Å": {"F124": "Si151 1.58", "Si151": "H152 1.46, F124 1.58, Cl153 2.02, Cl154 2.02"}, "bader_charges_e": {"F124": -0.86, "Si151": 3.08}, "homo_lumo_gap_eV": {"r²SCAN+rVV10": 8.06, "HSE06-D3(BJ)": 8.73}}]}, "structures": {"about": "Positions in Å of the reacting groups and the atoms that hold them, with the vacuum along +z. The minima and saddles are r²SCAN+rVV10's. The slab is periodic in its plane, so two bonded atoms may be printed a cell apart.", "the path's start": "Li46 9.21 3.75 13.95; Li51 7.50 4.77 11.99; Li52 5.79 5.80 13.96; Li53 6.47 3.05 13.88; Li65 11.93 4.43 13.93; Li71 11.25 7.16 13.93; Li74 8.52 6.48 13.94; F110 5.79 5.79 11.98; F122 6.82 7.50 13.98; F123 4.77 4.08 13.99; F124 7.49 4.76 14.00; F129 4.09 6.82 13.99; Si151 7.03 3.98 17.07; H152 6.45 3.02 16.13; Cl153 9.05 4.09 16.82; Cl154 6.65 3.34 18.95; Cl155 6.19 5.82 16.83", "saddle 1": "Li46 9.36 3.66 14.11; Li51 7.50 4.77 11.83; Li52 5.64 5.89 14.11; Li53 6.38 2.91 13.97; Li65 11.94 4.43 13.95; Li71 11.26 7.15 13.94; Li74 8.59 6.60 13.99; F110 5.83 5.77 12.03; F122 6.84 7.48 13.96; F123 4.81 4.07 13.96; F124 7.52 4.84 14.93; F129 4.04 6.85 13.94; Si151 7.29 4.44 16.63; H152 6.57 3.16 16.52; Cl153 9.35 3.69 16.52; Cl154 7.62 5.01 18.61; Cl155 5.60 5.82 16.53", "saddle 2": "Li46 9.40 3.63 13.99; Li51 7.49 4.78 11.81; Li52 5.61 5.89 14.25; Li53 6.36 2.90 14.03; Li65 11.94 4.44 14.01; Li71 11.27 7.17 13.96; Li74 8.63 6.70 14.05; F110 5.83 5.77 12.01; F122 6.84 7.46 13.98; F123 4.79 4.08 13.96; F124 8.60 3.99 15.65; F129 4.04 6.84 14.00; Si151 8.64 4.92 16.99; H152 8.15 4.47 18.28; Cl153 10.70 4.42 17.32; Cl154 8.96 6.95 16.65; Cl155 6.34 5.22 16.43", "the path's end": "Li46 9.31 3.66 14.00; Li51 7.50 4.77 11.89; Li52 5.67 5.86 14.01; Li53 6.39 2.94 14.01; Li65 11.97 4.43 14.00; Li71 11.29 7.17 13.94; Li74 8.58 6.61 14.01; F110 5.82 5.78 12.03; F122 6.80 7.56 13.96; F123 4.71 4.07 13.95; F124 11.97 4.45 16.15; F129 4.07 6.83 13.98; Si151 11.06 5.32 17.12; H152 9.65 5.00 16.91; Cl153 11.65 4.88 19.01; Cl154 11.44 7.28 16.75; Cl155 7.49 4.77 15.07"}, "notes_on_the_results": {"doubts": ["At saddle 2 none of the step's own bonds is clearly forming or breaking: each is either well beyond a bond's length or little changed by the unstable mode, in which Cl153 moves most. So it's either a very loose saddle or that of another motion on the way, such as a group's turning. Values that rest on it are this path's, and a better path may lie lower."]}, "run_times": ["search for a molecule's low forms with the learned potential OrbMol-v2, 2 runs (5 atoms): 15 to 16 s each on 8 vCPUs (AMD EPYC).", "search for the step's paths with the learned potential PET-MAD and D3(BJ), 2 runs (155 atoms): 7,173 to 9,359 s each on 16 vCPUs (AMD EPYC).", "r²SCAN+rVV10 relaxation, with the learned potential PET-MAD choosing the steps, 9 runs (150 to 155 atoms): 24 to 186 s each on 16 vCPUs (AMD EPYC, AMD EPYC 9755, Intel Xeon, Intel Xeon 6975P-C).", "r²SCAN+rVV10 single point, with a search for lower electronic states, 20 runs (150 to 155 atoms): 33 to 115 s each on 16 vCPUs (AMD EPYC, AMD EPYC 9755, Intel Xeon, Intel Xeon 6975P-C).", "r²SCAN+rVV10 relaxation of a molecule in the DFT code, with the learned potential PET-MAD choosing the steps, 4 runs (5 atoms): 18 to 46 s each on 8 vCPUs (AMD EPYC, AMD EPYC 9755, Intel Xeon).", "r²SCAN+rVV10 single point of a molecule in the DFT code, with a search for lower electronic states, 6 runs (5 atoms): 22 to 75 s each on 8 vCPUs (AMD EPYC, AMD EPYC 9755).", "r²SCAN+rVV10 search for saddles and their ends in the DFT code, with the learned potential PET-MAD choosing the steps, 2 runs (155 atoms): 6,736 to 6,792 s each on 16 vCPUs (AMD EPYC, AMD EPYC 9755).", "rev-vdW-DF2 single point of a molecule in the DFT code, with a search for lower electronic states, 5 runs (5 atoms): 22 to 59 s each on 8 vCPUs (AMD EPYC 9755, Intel Xeon).", "RPBE single point of a molecule in the DFT code, with a search for lower electronic states, 5 runs (5 atoms): 8 to 65 s each on 8 vCPUs (AMD EPYC, AMD EPYC 9755, Intel Xeon).", "HSE06-D3(BJ) single point of a molecule in the DFT code, with a search for lower electronic states, 5 runs (5 atoms): 26 to 151 s each on 8 vCPUs (AMD EPYC 9755, Intel Xeon).", "ωB97M-V single point of a molecule in the DFT code, with a search for lower electronic states, 4 runs (5 atoms): 159 to 228 s each on 8 vCPUs (AMD EPYC 9755, Intel Xeon).", "rev-vdW-DF2 single point, with a search for lower electronic states, 3 runs (150 atoms): 28 to 60 s each on 16 vCPUs (AMD EPYC).", "RPBE single point, with a search for lower electronic states, 3 runs (150 atoms): 17 to 54 s each on 16 vCPUs (AMD EPYC, Intel Xeon).", "HSE06-D3(BJ) single point, with a search for lower electronic states (150 atoms): 15 s on one H100.", "ωB97M-V single point, with a search for lower electronic states (150 atoms): 19 s on one H100.", "rev-vdW-DF2 single points on 5 structures in the DFT code, with a search for lower electronic states (155 atoms): 348 s on 16 vCPUs (Intel Xeon 6975P-C).", "RPBE single points on 5 structures in the DFT code, with a search for lower electronic states (155 atoms): 126 s on 16 vCPUs (AMD EPYC).", "HSE06-D3(BJ) single points on 5 structures in the DFT code, with a search for lower electronic states (155 atoms): 74 s on one H100.", "ωB97M-V single points on 5 structures in the DFT code, with a search for lower electronic states (155 atoms): 120 s on one H100.", "r²SCAN+rVV10 force constants by finite differences in the DFT code, 13 runs (150 to 155 atoms): 345 to 1,545 s each on 16 vCPUs (AMD EPYC, AMD EPYC 9755, Intel Xeon, Intel Xeon 6975P-C, Intel Xeon Platinum 8124M).", "r²SCAN+rVV10 force constants by finite differences in the DFT code, 3 runs (5 atoms): 155 to 190 s each on 8 vCPUs (AMD EPYC 9755, Intel Xeon).", "rev-vdW-DF2 single points on 6 structures in the DFT code, with a search for lower electronic states (155 atoms): 574 s on 16 vCPUs (Intel Xeon Platinum 8259CL).", "RPBE single points on 6 structures in the DFT code, with a search for lower electronic states (155 atoms): 221 s on 16 vCPUs (AMD EPYC 9755).", "HSE06-D3(BJ) single points on 6 structures in the DFT code, with a search for lower electronic states (155 atoms): 88 s on one H100.", "ωB97M-V single points on 6 structures in the DFT code, with a search for lower electronic states (155 atoms): 156 s on one H100.", "search for bound states with the learned potential PET-MAD and D3(BJ) (155 atoms): 398 s on 16 vCPUs (AMD EPYC).", "HSE06-D3(BJ) single point, with a search for lower electronic states (150 atoms): 21 s on one H200.", "ωB97M-V single point, with a search for lower electronic states (150 atoms): 25 s on one H200.", "search for low forms with the learned potential PET-MAD and D3(BJ) (150 atoms): 1,852 s on 16 vCPUs (AMD EPYC).", "HSE06-D3(BJ) single point, with a search for lower electronic states (150 atoms): 218 s on 16 vCPUs (AMD EPYC).", "ωB97M-V single point, with a search for lower electronic states (150 atoms): 741 s on 16 vCPUs (AMD EPYC).", "r²SCAN+rVV10 relaxation of a molecule in the DFT code, with the learned potential OrbMol-v2 choosing the steps, 2 runs (5 atoms): 25 to 83 s each on 16 vCPUs (AMD EPYC, Intel Xeon).", "a run of the DFT code that needed more memory (5 atoms): 119 s on 8 vCPUs (Intel Xeon).", "ωB97M-V single point of a molecule in the DFT code, with a search for lower electronic states (5 atoms): 19 s on one H100."]}